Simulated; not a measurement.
{"formula": "Tl3BO3", "space_group": "P6_3/m", "property": "lattice thermal conductivity", "of": {"temperature_K": 300}, "method": {"name": "the phonons' Boltzmann equation with three-phonon, four-phonon and isotope scattering, and wave-like tunnelling between branches, on forces from r²SCAN", "program": "The DFT code, and phono3py 4.13, with our own scripts for the force constants, the four-phonon rates and the isotopes' scattering", "known_error": "In our test of r²SCAN near 300 K on 7 crystals with such strongly damped phonons, it was typically a factor of 1.4 from the measured value, and mostly too low. Our first tests had four-phonon rates from the quartic constants alone. With this record's method, on r²SCAN's or r²SCAN+rVV10's forces from the DFT code, 68 crystals' conductivities near 300 K lay a median of 12% above their measured values, and missed them by a factor of 1.3 on average. Most of those have no molecular ion."}, "notes": ["The conductivity is a mean over directions, for the perfect lattice as it is at 0 K, whether or not that survives to this temperature.", "The force constants were fitted to the forces in 86 randomly displaced supercells, with Born charges found by perturbation theory with r²SCAN.", "The strongest bonds set the cubic forces' share, which says little of a loosely held atom.", "The carriers' medians are weighted by the heat that each mode carries, and that of the free path needn't be the product of the other two. These medians follow whichever modes still carry the heat, so more scattering can raise them.", "Branches are counted from the lowest at each wavevector.", "The phonons' mesh has 735 wavevectors, and a listed mode's share of the heat is that of all its equivalent wavevectors together. The modes nearest Γ also stand for the longer waves that the mesh misses, so their shares, and those of the lowest frequencies, depend on the mesh.", "Tunnelling between branches is in the conductivity, and is left out of the shares of the heat and of the medians.", "Wavevectors q are in the reciprocal axes of the conventional cell.", "The vibrations are calculated without spin–orbit coupling, which can shift them with such heavy atoms.", "The remaining notes are on the crystal's structure and ground state.", "The gap in r²SCAN is typically 20 to 30% too narrow, by our tests."], "caution": "Some of these results are doubtful; see the notes after them.", "structure": {"cell": {"a": 9.317, "c": 3.737}, "sites": [["Tl", "6h", 0.3567, 0.0588, 0.25], ["B", "2c", "1/3", "2/3", 0.25], ["O", "6h", 0.1621, 0.5906, 0.25]], "relaxed_in": "r²SCAN", "starting_structure": "a measured one from the Crystallography Open Database"}, "values": {"conductivity_W_per_m_K": 0.95, "conductivity_by_axis_W_per_m_K": {"a": 0.8, "b": 0.8, "c": 1.3}, "isotopically_pure_conductivity_W_per_m_K": 0.96, "conductivity_in_100_nm_grains_W_per_m_K": 0.83, "conductivity_by_axis_within_one_100_nm_grain_W_per_m_K": {"a": 0.7, "b": 0.7, "c": 1.1}, "frequency_below_which_heat_is_carried_in_100_nm_grains_cm-1": {"50%": 30, "90%": 152}, "percent_of_heat_by_the_lowest_three_branches_in_100_nm_grains": 54, "lattice_thermal_diffusivity_mm2_per_s": 0.59, "isochoric_heat_capacity_MJ_per_m3_K": 1.62, "heat_carriers": {"median_free_path_nm": 8.9, "median_speed_km_per_s": 1.0, "median_lifetime_ps": 8.6, "percent_of_heat_capacity_that_carries_half_the_heat": 2.7}, "frequency_below_which_heat_is_carried_cm-1": {"50%": 28, "90%": 132}, "percent_of_heat_by_frequency_cm-1": {"0 to 20": 34, "20 to 40": 37, "40 to 60": 14, "60 to 80": 5, "80 to 100": 0, "100 to 120": 0, "120 to 140": 0, "140 to 160": 3, "160 to 180": 2, "over 180": 4}, "percent_of_heat_by_branch": {"1": 19, "2": 20, "3": 20, "4": 8, "5": 3, "6": 3, "7 to 42": 26}, "modes_that_carry_the_most_heat": [{"branch": 3, "at": "q = (1/7, 0, 0)", "equivalent_wavevectors": 6, "frequency_cm-1": 15, "speed_km_per_s": 2.4, "lifetime_ps": 26, "percent_of_heat": 4.1}, {"branch": 3, "at": "q = (1/7, 0, 1/15)", "equivalent_wavevectors": 12, "frequency_cm-1": 19, "speed_km_per_s": 2.1, "lifetime_ps": 18, "percent_of_heat": 3.9}, {"branch": 3, "at": "q = (0, 0, 1/15)", "equivalent_wavevectors": 2, "frequency_cm-1": 12, "speed_km_per_s": 2.0, "lifetime_ps": 69, "percent_of_heat": 2.9}, {"branch": 1, "at": "q = (1/7, 0, 1/15)", "equivalent_wavevectors": 12, "frequency_cm-1": 9, "speed_km_per_s": 1.1, "lifetime_ps": 40, "percent_of_heat": 2.5}, {"branch": 1, "at": "q = (1/7, 0, 0)", "equivalent_wavevectors": 6, "frequency_cm-1": 6, "speed_km_per_s": 1.1, "lifetime_ps": 64, "percent_of_heat": 2.0}, {"branch": 4, "at": "q = (1/7, 0, 2/15)", "equivalent_wavevectors": 12, "frequency_cm-1": 27, "speed_km_per_s": 1.8, "lifetime_ps": 11, "percent_of_heat": 1.4}, {"branch": 2, "at": "q = (1/7, 0, 1/15)", "equivalent_wavevectors": 12, "frequency_cm-1": 11, "speed_km_per_s": 1.0, "lifetime_ps": 25, "percent_of_heat": 1.3}, {"branch": 2, "at": "q = (1/7, 1/7, 1/15)", "equivalent_wavevectors": 12, "frequency_cm-1": 18, "speed_km_per_s": 1.4, "lifetime_ps": 15, "percent_of_heat": 1.2}], "heat_capacity_weighted_anharmonic_linewidth_percent_of_frequency": 5.7, "cubic_forces_at_classical_thermal_displacements_percent_of_harmonic": 18, "four_phonon_percent_of_heat_carrying_phonons_scattering": 13, "tunnelling_percent_of_conductivity": 18}, "ground_state": {"method": "r²SCAN", "program": "dft", "energy_above_hull_meV_per_atom": 0, "magnetic_order": "none"}, "notes_on_the_results": {"notes": ["The isotopes' scattering is by Tamura's formula, with each atom's density of modes from our own sum over 23,809 wavevectors, in place of phono3py's widths.", "The four-phonon rates are our own sum of the golden rule. Beside the quartic constants, their amplitude has the cubic ones in second order, which cancel much of the quartic term where stiff bonds swing.", "Resonances, which the three-phonon rates already count, are subtracted from the four-phonon ones, and a rate that then falls below zero is set to zero.", "The conductivity would be 15% higher without four-phonon scattering, and 3% lower in the relaxation-time approximation.", "Our own correction for the longest sound waves, which phono3py's mesh samples poorly, gives 7% of the conductivity.", "The grains' walls are taken to scatter every phonon. The conductivity in grains includes 0.17 W/(m K) of tunnelling, which was calculated again with the walls' scattering added to the modes' widths. The values by axis within one grain include tunnelling.", "Tunnelling isn't calculated again for the mean values without four-phonon scattering and with one isotope of each element, but is held at 0.17 W/(m K).", "By the fitted force constants, the lowest optical mode at Γ is 21 cm⁻¹, moving the atoms mostly perpendicular to c, with 94% of its kinetic energy on Tl; and the lowest mode of the waves that double the cell, at M, is 13 cm⁻¹, moving the atoms mostly perpendicular to c, with 92% of its kinetic energy on Tl. Under 40 cm⁻¹ the fit can be off by tens of cm⁻¹, and can hide a weak instability. A mode can be low because its atoms are heavy, so these shares needn't show which atom is held most loosely.", "At 300 K its phonons are strongly damped. Heat then also shifts their frequencies, which is left out, and can change the value by a third or more.", "A separate calculation of its harmonic spectrum, by frozen waves, found no imaginary mode at its own wavevectors."]}, "run_times": {"this_property": ["Drawing of randomly displaced supercells: 2 s on 4 vCPUs (AMD EPYC).", "r²SCAN single point, 90 runs: from 8 s (42 atoms, 2×2×2 k-mesh) to 38 s (70 atoms, 18 k-points) on 16 vCPUs (AMD EPYC), summing to 21 min.", "r²SCAN DFPT permittivity and Born charges with their ground state (14 atoms, 63 k-points, further k-points of its own for the field's response): 1.8 min on 4 vCPUs (Intel Xeon 6975P-C).", "phono3py and our own script, phonon Boltzmann transport with three-phonon scattering and randomly sampled four-phonon processes, after a fit of force constants to given forces (14 atoms, 735 three-phonon q-points): 11 min on 16 vCPUs (AMD EPYC).", "Together these used 8.8 vCPU-hours."]}}